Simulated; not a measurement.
{"material": "amorphous Si₅₈La₃₀Ca₁₂ oxide", "nominal_atomic_percent": {"Ca": 4.4, "La": 10.99, "O": 63.37, "Si": 21.25}, "how_its_cells_were_made": "The learned potential PET-MAD-S 1.6 cooled 6 melts of about 100 atoms (starting temperature 3800 to 4000 K) at 84 to 88 K/ps, with its pressure corrected to DFT's, to 45% of their starting temperature, and then to 300 K in a few ps. VASP, in r²SCAN+rVV10 without spin, then relaxed each glass's atoms and volume at 0 K. Springs kept the hot anions from pairing. So fast a quench leaves more disorder than a real glass has, and the composition may really crystallise or unmix.", "cell": "Number 3 of 6. One cell's values scatter about the glass's.", "atoms_in_the_cell": {"Ca": 4, "La": 12, "O": 64, "Si": 21}, "structure": {"method": "A learned potential's quench, last relaxed in r²SCAN+rVV10 by our DFT code.", "cubic_cell_side_angstrom": 11.32, "positions_angstrom": {"Ca": [[8.93, 7.35, 5.66], [6.27, 8.83, 11.21], [2.11, 4.02, 10.98], [5.7, 5.55, 5.82]], "La": [[10.91, 7.38, 1.34], [6.34, 3.32, 9.64], [7.35, 9.81, 3.39], [4.45, 1.81, 1.63], [9.74, 2.46, 10.52], [1.36, 0.67, 5.57], [10.39, 6.43, 9.01], [4.66, 9.29, 7.49], [2.35, 10.1, 2.02], [2.14, 7.58, 4.57], [6.8, 2.17, 4.43], [0.69, 3.62, 7.6]], "O": [[0.61, 0.74, 1.55], [3.66, 4.85, 7.22], [3.42, 10.83, 5.97], [10.69, 7.94, 7.19], [11.14, 9.66, 1.47], [5.72, 11.14, 4.65], [3.62, 6.9, 8.95], [6.78, 0.89, 2.3], [8.71, 2.9, 5.88], [8.31, 7.01, 8.27], [9.17, 6.78, 11.23], [7.92, 5.31, 5.37], [5.99, 8.29, 2.03], [6.52, 4.99, 8.09], [4.53, 9.38, 9.82], [8.22, 4.3, 10.91], [4.94, 3.55, 3.09], [1.08, 10.1, 3.97], [8.54, 2.3, 8.5], [9.25, 10.11, 7.94], [3.38, 0.23, 9.14], [3.5, 5.35, 1.8], [7.58, 10.3, 0.8], [1.97, 9.92, 10.64], [2.18, 2.72, 1.55], [7.9, 9.36, 5.75], [4.3, 2.2, 10.65], [8.17, 0.6, 6.42], [3.82, 9.24, 3.96], [3.34, 5.5, 4.41], [5.95, 7.35, 7.16], [10.2, 4.42, 4.25], [11.09, 4.06, 9.75], [7.01, 5.98, 1.27], [10.94, 7.99, 4.12], [10.87, 3.14, 1.9], [10.91, 11.08, 10.66], [4.46, 2.44, 8.12], [10.16, 4.96, 6.81], [0.52, 10.08, 8.38], [6.58, 10.35, 7.89], [5.6, 6.04, 3.45], [6.07, 6.92, 9.83], [2.16, 7.7, 2.13], [10.92, 10.15, 5.89], [1.38, 5.83, 8.06], [3.97, 10.99, 0.5], [9.48, 5.22, 1.83], [9.38, 0.72, 1.18], [1.46, 6.09, 0.32], [5.24, 3.28, 5.82], [3.97, 7.24, 0.15], [7.92, 7.43, 3.45], [11.2, 8.36, 10.33], [0.86, 2.01, 3.88], [2.04, 2.53, 9.28], [10.71, 1.64, 7.06], [2.55, 2.62, 6.35], [7.38, 1.61, 11.12], [3.03, 7.43, 6.61], [4.43, 4.82, 10.39], [3.44, 0.44, 3.42], [9.63, 10.34, 3.58], [8.34, 3.07, 2.96]], "Si": [[6.79, 6.57, 8.32], [4.16, 10.75, 4.52], [10.65, 9.52, 7.37], [10.86, 9.61, 4.27], [3.51, 10.47, 10.37], [4.54, 6.39, 10.18], [2.87, 6.23, 7.69], [9.09, 1.8, 7.06], [10.71, 11.12, 0.99], [7.9, 10.37, 7.0], [8.41, 5.54, 0.59], [6.66, 6.94, 2.57], [7.7, 0.56, 0.98], [2.78, 6.61, 1.09], [4.29, 5.03, 3.2], [0.46, 9.81, 9.99], [3.48, 1.84, 9.31], [3.95, 3.27, 6.77], [9.68, 3.89, 2.8], [0.86, 2.21, 2.31], [9.23, 4.45, 5.61]]}}, "density": {"method": "The volume that VASP's r²SCAN+rVV10 gave after the learned potential's quench.", "known_error": "It was 4% from the measured density (root mean square) in 45 oxide glasses and dense films.", "g_per_cm3": 3.94}, "thermal_conductivity": {"method": "Calculated by the harmonic theory of Allen and Feldman, in r²SCAN+rVV10 without spin, by our plane-wave PAW DFT code. That relaxed the cell's atoms again at its volume, to 0.003 eV/Å, and found its force constants by perturbation theory, at 500 eV and Γ. They were interpolated to 4×4×4 wavevectors, with the long-ranged forces of the Born charges. A mode's diffusivity sums its couplings to the others by the heat flux, and we gave that sum's delta function a Gaussian's standard deviation of 1.2 meV, which is four spacings of the lower half of the modes. The modes have Bose–Einstein statistics, and the structure is frozen at every temperature. Anharmonicity, the long free paths of sound waves, any electrons' heat and a film's interfaces are left out.", "known_error": "It usually reads low, and it failed its check on films. For about 55 bulk oxide glasses at room temperature, it gave a median 0.8 of the measured value, and 0.65 to 1.1 for eight in ten. About a quarter of those were measured as diffusivities, which we multiplied by our own heat capacities. For 19 oxide and nitride films the median was 0.8 too, but that range was 0.5 to 1.6, and it predicted the changes between one laboratory's films no better than assuming none. In–Zn and In–Ga–Zn oxides read 0.45 to 0.75, and no oxide of Hf or Zr could be checked. Other temperatures are nearly unchecked, and the cold values can be much lower still, as Si₃N₄'s was at 100 K.", "at_300_k_w_per_m_k": 0.658, "along_x_y_and_z_at_300_k_w_per_m_k": [0.62, 0.679, 0.675], "by_temperature_w_per_m_k": {"100 K": 0.371, "150 K": 0.485, "200 K": 0.562, "250 K": 0.617, "300 K": 0.658, "400 K": 0.716, "500 K": 0.752, "600 K": 0.776}}, "dielectric_response": {"method": "Perturbation theory in r²SCAN+rVV10 by our DFT code, on a shifted 2×2×2 mesh, with the ions' part from the harmonic modes at Γ. One soft mode can dominate that part in a cell.", "known_error": "These weren't themselves checked against measurements. In 356 oxide cells both constants were a median 2% above those of a method in VASP, whose static constant erred by about 25% against measured oxides. That one was 1.6 to 1.8 times too high for five of nine films with much La or Zr, and only 0.4 to 0.6 of the four highest measured constants, those of Nb₂O₅, SrTa₂O₆, LaLuO₃ and a bismuth borate.", "electronic_dielectric_constant": 2.97, "static_dielectric_constant": 11.3, "mean_born_charges_e": {"Ca": 2.42, "La": 3.95, "O": -1.95, "Si": 3.23}}, "run_times": ["r²SCAN+rVV10 relaxation, perturbation theory with a field and Allen–Feldman sums in our DFT code (101 atoms): 483 s on 16 vCPUs (AMD EPYC)."]}